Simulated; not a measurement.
{"formula": "SrCu2GeS4", "space_group": "P3_221", "property": "point defect", "of": {"defect": "Cr on Cu's site"}, "method": {"name": "DD-RSH-CAM supercell at one k-point, with the atoms held where r²SCAN left them after a search in PBEsol, and corrected for its size", "program": "VASP 6.6.1, with our DFT code for the band gap and the permittivities, and pydefect 0.10.1 for the correction", "known_error": "Only four levels of V to Ni in semiconductors were checked, which were 0.5 eV from measured ones on average and up to 1.2."}, "notes": ["The remaining notes are on the crystal's structure and ground state.", "r²SCAN puts Cu's and Ag's filled d levels too high, so such a compound's gap is typically 0.6 to 1.1 eV too narrow, and can close."], "caution": "Some of these results are doubtful; see the notes after them.", "structure": {"cell": {"a": 6.138, "c": 15.208}, "sites": [["Sr", "3a", 0.4454, 0, "2/3"], ["Cu", "6c", 0.0752, 0.4237, 0.5782], ["Ge", "3b", 0.2854, 0, "1/6"], ["S", "6c", 0.0371, 0.5277, 0.948], ["S", "6c", 0.1022, 0.7674, 0.5022]], "relaxed_in": "r²SCAN", "starting_structure": "a measured one from the Crystallography Open Database"}, "values": {"stable_charges": null, "transition_levels": null}, "ground_state": {"method": "r²SCAN", "program": "our DFT code", "energy_above_hull_meV_per_atom": 0, "magnetic_order": "none"}, "notes_on_the_results": {"notes": ["Charges from +3 to −3 were calculated, in a supercell of 72 atoms whose images lie 10.6 Å apart. There, at one mean-value k-point, away from Γ, VASP relaxed 44 defect structures with PBEsol, and then, with r²SCAN, the best at each charge that the defect held. A relaxation stops, often at its first step in the second functional, once it is predicted to gain under 4 meV more in the first or 8 meV in the second, and that gain is counted. One that runs out of steps may have up to 50 meV left. The size correction (after Kumagai and Oba) uses a static permittivity of 10.7 to 11.0 by axis. Of two sites it is on the one that is lowest at a charge of +3, by 0.01 eV in PBEsol. Its other charges were started only there, and on another site its levels may differ.", "VASP then ran DD-RSH-CAM on seven of the defect's structures and on the perfect cell, with the atoms held. Those are the states that were stable in r²SCAN or might become so, with any other spin that lay lowest in PBEsol but that neither of the two could hold, and the hybrid hasn't tested any other charge. The valence-band top is the perfect cell's highest level, moved by r²SCAN's step from its k-point to the true top, and the gap of 3.0 eV is DD-RSH-CAM's by our DFT code. DD-RSH-CAM's share of exact exchange falls from 100% at short range to 14% at long range, which is the inverse of the crystal's electronic permittivity, and is half way between at 0.4 Å. In our tests DD-RSH-CAM gives Cu₂O its measured gap, but makes those of CuCl, CuBr and CuI 0.5 to 0.8 eV too wide.", "Its levels in DD-RSH-CAM aren't settled, since at a charge of +2 a carrier has a wide orbital, which in so small a cell gains up to 0.2 eV too much by exchange with itself.", "Counting from the valence-band top, the study from r²SCAN's energies, in HSE06's gap of 2.4 eV, has (+1/0) at 1.03 eV. That puts (+1/0) 1.35 eV below HSE06's conduction-band bottom.", "These further numbers aren't settled. A state at a charge of +3 isn't counted, since a carrier is held only weakly or loosely, and a distortion that wasn't calculated might trap it. If it is counted, then by DD-RSH-CAM's own states, at +3, +2, +1, 0, −1, −2 and −3, (+2/+1) lies 0.07 eV above the valence-band top, (+1/0) lies 1.21 eV below the conduction-band bottom and the uncounted state at a charge of +3 misses being stable by 0.57 eV. The energy of so spread a hole depends on the cell. At its one k-point, the perfect crystal's highest filled level lies 0.16 eV below the valence-band top, and the hole gains up to 0.23 eV by exchange with itself.", "The remaining notes are on the crystal's structure and ground state.", "The crystal's relaxation began in space group P3_2 with 24 atoms in the primitive cell, and ended within 0.03 Å of the higher symmetry of space group P3_221.", "An estimate puts this formula's other structure higher. It rests on a stored DFT result in ABINIT's r²SCAN, shifted by a fit to the scale of our DFT code's r²SCAN. Only the shift depends on a structure that a learned potential relaxed."]}, "run_times": {"this_property": ["Our DFT code, r²SCAN DFPT permittivity and Born charges with their ground state (24 atoms, 36 k-points, further k-points of its own for the field's response): 90 s on 16 vCPUs (AMD EPYC).", "Our DFT code, RPA@r²SCAN dielectric matrix at one q-point with its ground state (24 atoms, 4 k-points, 2,070 empty bands, 150 eV screening cutoff): 1.7 min on 16 vCPUs (AMD EPYC).", "Our DFT code, DD-RSH-CAM single point (24 atoms, 32 k-points): 3.6 min on 16 vCPUs (Intel Xeon).", "Our DFT code, DD-RSH-CAM's screened stand-in single point with band energies (24 atoms, 32 k-points, bands at 4 k-points): 7.0 min on 16 vCPUs (AMD EPYC).", "Our DFT code, r²SCAN single point, 2 runs (24 atoms): 23 s (72 k-points) and 28 s (32 k-points) on 4 vCPUs.", "Our DFT code, HSE06 single point with band energies (24 atoms, 32 k-points, bands at 4 k-points): 4.4 min on 16 vCPUs (AMD EPYC).", "Our DFT code, r²SCAN single point with band energies (24 atoms, 50 k-points, bands at 4 k-points): 16 s on 16 vCPUs (AMD EPYC).", "Our DFT code, r²SCAN DFPT Γ-point phonons, permittivity and Born charges with their ground state (24 atoms, 36 k-points, further k-points of its own for the field's response): 4.0 min on 16 vCPUs (Intel Xeon).", "pydefect, finite-size charge corrections, 55 runs: 2 to 4 s each on 4 vCPUs, summing to 2.4 min.", "Its runs, timed or not, include those on the perfect crystal, and the semilocal search for the defect's structures."]}}